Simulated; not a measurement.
{"conductor": "W (bcc)", "boundary": "Σ9 (114)[1-10] symmetric tilt boundary", "disorientation_deg": 38.9, "guest": "S", "series": ["The resistance that guests add to the Σ9 (114)[1-10] symmetric tilt boundary of W (bcc)", "The resistance that S adds to conductors' grain boundaries"], "method": "Landauer transmission at zero bias between two semi-infinite perfect crystals, from plane-wave PAW DFT in our DFT code, in r²SCAN, PBEsol, LAK (the meta-GGA of Lebeda, Aschebrock and Kümmel) and PBEsol+SOC (with spin–orbit coupling), all on one structure. The junction's potential comes from a slab of 66 atoms, with about 15 Å or more of each crystal, k-points that span 38 Å or more, a Gaussian smearing of 0.1 eV and no search for lower electronic states. Each crystal's potential comes from a bulk run of its own. The plane waves fade out smoothly around 330 eV in r²SCAN, 330 eV in PBEsol, 570 eV in LAK and 330 eV in PBEsol+SOC. The conductance per area, G, is averaged over the electrons' energies at 300 K, with the atoms at rest, and is summed over 1,466 inequivalent k-points in r²SCAN, which the program refined. With G₁ and G₂ the perfect crystals' ballistic conductances, the specific resistance is 1/G − (1/G₁ + 1/G₂)/2, a formula that takes the arriving electrons' directions to be randomised. 1 fΩ m² is 10⁻¹⁵ Ω m². Those sizes and methods are of the cell with 4.69 guests per nm². The clean boundary has the same cutoffs, in its own repeat.", "structure_found_by": "The clean boundary is flat, ordered and at 0 K. 4,197 trials on interatomic potentials, ranked by the learned potential PET-MAD, proposed its forms. r²SCAN relaxed the best in a periodic bicrystal, whose boundaries are about 13 Å apart, and this is the lowest that ended soundly, or the simplest that ties with it. It was then set between two perfect crystals at r²SCAN's lattice, which were held at the offset of that bicrystal's grains, and r²SCAN relaxed the 19 Å between them again, in a slab with about 7 Å or more of each. At 1.17 guests per nm², a learned potential proposed the guest's sites, r²SCAN relaxed 7 of them, and the lowest sound one was taken. Each denser cell starts from that site in a smaller repeat, with no new search, so it needn't be the lowest form at its coverage, and whether it would form wasn't calculated. Every cell was relaxed as a bicrystal with guests at one of its two boundaries, whose grains could part and slide, and then between perfect crystals as the clean one was. The guests are an ordered array, and not a random one. The dilute guest had no moment over 0.1 μB, so no cell has spin.", "tests": "On 15 ordered grain boundaries in 11 conductors, 25 Å of each crystal in the slab changed the resistance by at most 0.5%. Relaxing a region about 10 Å thicker around each of those boundaries changed its resistance by at most 2%. As a second code, SIESTA with TBtrans repeated 200 of our smaller ordered boundaries in PBEsol, on the same structures and by the same formula. Of those, 95 had a guest, and 183 were drawn at random. It gave no result on 2 more. Our DFT code's whole resistance differed from SIESTA's by a median 1.3%, and by at most 20%. In seven null tests, in which the guest was the host's own atom in a shaken supercell, the resistance came within 1.5% of the clean boundary's, and our margin for a real change is twice that. Without the refined run, what the guests add in the main method moved by a median 0.2% of the clean boundary's resistance, and by at most 3%, in 51 cells of 19 cases. A null test at copper's coherent twin was then 3.6% off, so without that run the margin is 7% at a boundary that reflects under a tenth.", "lab_check": "We found no usable measurement of what a known amount of an impurity adds to a boundary's resistance. On elemental metals' clean boundaries this method missed its lab check, as in earlier studies, since real polycrystals resisted up to several times as much.", "the_dilute_site": {"about": "In r²SCAN, PBEsol and RPBE, on r²SCAN's structures, scaled to each method's lattice, at a fixed length and at 0 K. A negative energy favours the boundary over the guest's lowest site in the bulk. In 20 tests, twice the area moved such an energy by about 0.04 eV on average (3 to 6% of the mean size), and by 0.2 eV at most. The lab check above isn't of these energies.", "sort": "an added atom", "distance_from_the_boundary's_plane_A": 0.06, "segregation_energy_eV": {"r²SCAN": -3.71, "PBEsol": -3.29, "RPBE": -3.22}}, "by_coverage": [{"guests_per_nm2": 1.17, "guests'_spacing_along_their_rows_and_between_those_A": [9.0, 9.5], "doubts": ["Some of these results are doubtful; see the notes after them."], "results": {"r²SCAN": {"specific_resistance_fOhm_m2": 1.44, "conductance_per_fOhm_m2": 0.3864, "perfect_crystal's_ballistic_conductance_per_fOhm_m2": 0.87, "percent_of_channels_reflected": 55.6, "program's_estimate_of_the_k_sum's_error_in_the_conductance_percent": 0.7}, "PBEsol": {"specific_resistance_fOhm_m2": 1.32, "conductance_per_fOhm_m2": 0.4219, "perfect_crystal's_ballistic_conductance_per_fOhm_m2": 0.953, "percent_of_channels_reflected": 55.7, "program's_estimate_of_the_k_sum's_error_in_the_conductance_percent": 0.7}, "LAK": {"specific_resistance_fOhm_m2": 1.66, "conductance_per_fOhm_m2": 0.3365, "perfect_crystal's_ballistic_conductance_per_fOhm_m2": 0.765, "percent_of_channels_reflected": 56.0, "program's_estimate_of_the_k_sum's_error_in_the_conductance_percent": 0.7}, "PBEsol+SOC": {"specific_resistance_fOhm_m2": 1.68, "conductance_per_fOhm_m2": 0.343, "perfect_crystal's_ballistic_conductance_per_fOhm_m2": 0.807, "percent_of_channels_reflected": 57.5, "program's_estimate_of_the_k_sum's_error_in_the_conductance_percent": 0.8}}, "clean_boundary's_specific_resistance_fOhm_m2": {"r²SCAN": 1.32, "PBEsol": 1.22, "LAK": 1.54, "PBEsol+SOC": 1.6}, "added_resistance_fOhm_m2": {"r²SCAN": 0.11, "PBEsol": 0.1, "LAK": 0.12, "PBEsol+SOC": 0.08}, "added_as_percent_of_the_clean": {"r²SCAN": 9, "PBEsol": 8, "LAK": 8, "PBEsol+SOC": 5}, "agreement": "All 4 methods with a value have it raise the resistance, by 5% to 9%.", "in_r²SCAN": {"guest's_neighbours_within_1.25_times_its_shortest_bonds_A": {"W": [2.34, 2.45, 2.45, 2.46, 2.47, 2.52, 2.7]}, "widening_over_the_clean_boundary_A": 0.1, "grains'_slide_from_the_start_A": 0.04, "largest_change_in_a_distance_under_3.5_A_from_the_start_A": 0.03, "guest's_Bader_charge_e": -1.21}, "notes_on_the_results": {"doubts": ["In r²SCAN and PBEsol and LAK and PBEsol+SOC this cell or the clean one lacks the second, refined self-consistent run, so their difference is less sure.", "In the transmission's longer slab r²SCAN leaves a force of 0.11 eV/Å on a relaxed atom."]}}, {"guests_per_nm2": 2.35, "guests'_spacing_along_their_rows_and_between_those_A": [5.3, 8.1], "doubts": ["Some of these results are doubtful; see the notes after them."], "results": {"r²SCAN": {"specific_resistance_fOhm_m2": 1.6, "conductance_per_fOhm_m2": 0.3634, "perfect_crystal's_ballistic_conductance_per_fOhm_m2": 0.87, "percent_of_channels_reflected": 58.2, "program's_estimate_of_the_k_sum's_error_in_the_conductance_percent": 0.7}, "PBEsol": {"specific_resistance_fOhm_m2": 1.46, "conductance_per_fOhm_m2": 0.3982, "perfect_crystal's_ballistic_conductance_per_fOhm_m2": 0.952, "percent_of_channels_reflected": 58.2, "program's_estimate_of_the_k_sum's_error_in_the_conductance_percent": 0.7}, "LAK": {"specific_resistance_fOhm_m2": 1.85, "conductance_per_fOhm_m2": 0.3168, "perfect_crystal's_ballistic_conductance_per_fOhm_m2": 0.766, "percent_of_channels_reflected": 58.6, "program's_estimate_of_the_k_sum's_error_in_the_conductance_percent": 0.7}, "PBEsol+SOC": {"specific_resistance_fOhm_m2": 1.81, "conductance_per_fOhm_m2": 0.3281, "perfect_crystal's_ballistic_conductance_per_fOhm_m2": 0.808, "percent_of_channels_reflected": 59.4, "program's_estimate_of_the_k_sum's_error_in_the_conductance_percent": 0.7}}, "clean_boundary's_specific_resistance_fOhm_m2": {"r²SCAN": 1.32, "PBEsol": 1.22, "LAK": 1.54, "PBEsol+SOC": 1.6}, "added_resistance_fOhm_m2": {"r²SCAN": 0.28, "PBEsol": 0.24, "LAK": 0.31, "PBEsol+SOC": 0.21}, "added_as_percent_of_the_clean": {"r²SCAN": 21, "PBEsol": 19, "LAK": 20, "PBEsol+SOC": 13}, "agreement": "All 4 methods with a value have it raise the resistance, by 13% to 21%.", "in_r²SCAN": {"guest's_neighbours_within_1.25_times_its_shortest_bonds_A": {"W": [2.33, 2.45, 2.46, 2.48, 2.49, 2.5, 2.81]}, "widening_over_the_clean_boundary_A": 0.19, "grains'_slide_from_the_start_A": 0.07, "largest_change_in_a_distance_under_3.5_A_from_the_start_A": 0.44, "guest's_Bader_charge_e": -1.19}, "notes_on_the_results": {"doubts": ["In r²SCAN and PBEsol and LAK and PBEsol+SOC this cell or the clean one lacks the second, refined self-consistent run, so their difference is less sure.", "In the transmission's longer slab r²SCAN leaves a force of 0.10 eV/Å on a relaxed atom."]}}, {"guests_per_nm2": 4.69, "guests'_spacing_along_their_rows_and_between_those_A": [4.5, 4.8], "doubts": ["Some of these results are doubtful; see the notes after them."], "results": {"r²SCAN": {"specific_resistance_fOhm_m2": 1.85, "conductance_per_fOhm_m2": 0.3329, "perfect_crystal's_ballistic_conductance_per_fOhm_m2": 0.869, "percent_of_channels_reflected": 61.7, "program's_estimate_of_the_k_sum's_error_in_the_conductance_percent": 0.7}, "PBEsol": {"specific_resistance_fOhm_m2": 1.75, "conductance_per_fOhm_m2": 0.357, "perfect_crystal's_ballistic_conductance_per_fOhm_m2": 0.95, "percent_of_channels_reflected": 62.4, "program's_estimate_of_the_k_sum's_error_in_the_conductance_percent": 0.8}, "LAK": {"specific_resistance_fOhm_m2": 2.03, "conductance_per_fOhm_m2": 0.2994, "perfect_crystal's_ballistic_conductance_per_fOhm_m2": 0.764, "percent_of_channels_reflected": 60.8, "program's_estimate_of_the_k_sum's_error_in_the_conductance_percent": 0.7}, "PBEsol+SOC": {"specific_resistance_fOhm_m2": 2.15, "conductance_per_fOhm_m2": 0.2951, "perfect_crystal's_ballistic_conductance_per_fOhm_m2": 0.807, "percent_of_channels_reflected": 63.4, "program's_estimate_of_the_k_sum's_error_in_the_conductance_percent": 0.7}}, "clean_boundary's_specific_resistance_fOhm_m2": {"r²SCAN": 1.32, "PBEsol": 1.22, "LAK": 1.54, "PBEsol+SOC": 1.6}, "added_resistance_fOhm_m2": {"r²SCAN": 0.53, "PBEsol": 0.52, "LAK": 0.49, "PBEsol+SOC": 0.55}, "added_as_percent_of_the_clean": {"r²SCAN": 40, "PBEsol": 43, "LAK": 32, "PBEsol+SOC": 35}, "agreement": "All 4 methods with a value have it raise the resistance, by 32% to 43%.", "in_r²SCAN": {"guest's_neighbours_within_1.25_times_its_shortest_bonds_A": {"W": [2.32, 2.35, 2.35, 2.5, 2.51, 2.56, 2.7]}, "widening_over_the_clean_boundary_A": 0.42, "grains'_slide_from_the_start_A": 0.4, "largest_change_in_a_distance_under_3.5_A_from_the_start_A": 0.78, "guest's_Bader_charge_e": -1.27}, "notes_on_the_results": {"doubts": ["From its start at the searched site the grains slid by 0.4 Å, and neighbours' distances changed by up to 0.8 Å. So the boundary has changed its form, and the added resistance includes that.", "In r²SCAN and PBEsol and LAK and PBEsol+SOC this cell or the clean one lacks the second, refined self-consistent run, so their difference is less sure.", "In the transmission's longer slab r²SCAN leaves a force of 0.10 eV/Å on a relaxed atom."]}}], "the_boundary": {"about": "In r²SCAN, for the clean boundary in the periodic bicrystal. A bond joins atoms within 3.83 Å. An atom is disturbed if its neighbours lie, as a root mean square, over a tenth of the shortest bond from their places in either grain.", "lattice_constants_A": [3.169, 3.169, 3.169], "energy_J_m2": 2.654, "excess_volume_A3_per_A2": 0.35, "repeat's_area_A2": 21.3, "the_boundary's_plane_is": "no mirror or glide plane", "disturbed_atoms_per_nm2": 28.2, "net_bonds_missing_per_nm2": 14.1, "shortest_distances_A": {"bicrystal": {"W–W": 2.59}, "bulk": {"W–W": 2.74}}}, "structure_at_4.69_guests_per_nm2": {"guest's_place_among_the_atoms_between_counted_from_0": 14, "repeat_in_the_plane_A": [[4.4816, 0.0, 0.0], [-2.2408, 4.7535, 0.0]], "lower_crystal": {"fills_the_heights_below_A": 3.241, "vectors_A": [[-4.4816, 0.0, 0.0], [-2.2408, -4.7535, 0.0], [2.2408, 2.1127, 0.7469]], "atoms_A": [["W", 1.108, 2.407, 6.602]]}, "atoms_between_A": [["W", 1.108, 3.462, 3.61], ["W", 1.108, 0.821, 4.358], ["W", -1.134, 2.935, 5.106], ["W", 3.347, 0.296, 5.858], ["W", 1.106, 2.407, 6.606], ["W", -1.135, 4.521, 7.347], ["W", 3.346, 1.884, 8.097], ["W", 1.106, 3.992, 8.845], ["W", 1.105, 1.348, 9.583], ["W", -1.134, 3.484, 10.349], ["W", 3.329, 0.86, 11.021], ["W", 1.14, 2.937, 11.832], ["W", 1.058, 0.309, 12.634], ["W", -1.026, 2.308, 13.329], ["S", 0.948, 4.57, 13.506], ["W", 1.296, 2.525, 14.895], ["W", 3.658, 0.455, 15.682], ["W", -0.885, 3.073, 16.316], ["W", 1.379, 0.948, 17.088], ["W", 1.372, 3.611, 17.85], ["W", 3.62, 1.51, 18.59], ["W", -0.867, 4.141, 19.338], ["W", 1.374, 2.026, 20.064], ["W", 1.373, 4.665, 20.831], ["W", -0.867, 2.549, 21.573], ["W", 1.374, 0.437, 22.319]], "upper_crystal": {"fills_the_heights_above_A": 22.688, "vectors_A": [[4.4816, 0.0, 0.0], [2.2408, 4.7535, 0.0], [-2.2408, -2.1127, 0.7469]], "atoms_A": [["W", 1.373, 2.022, 20.074]]}}, "run_times": ["r²SCAN relaxation between two leads, in our DFT code, 2 runs (43 to 44 atoms): 42 to 151 s each on 16 vCPUs (AMD EPYC, Intel Xeon).", "r²SCAN relaxation of a bicrystal and its third vector, in our DFT code, 2 runs (136 to 137 atoms): 104 to 190 s each on 32 vCPUs (AMD EPYC, Intel Xeon).", "r²SCAN relaxation between two leads, in our DFT code, 2 runs (87 to 173 atoms): 131 to 643 s each on 32 vCPUs (AMD EPYC, Intel Xeon).", "r²SCAN transmission in our DFT code, 2 runs (131 to 261 atoms): 6,904 to 10,513 s each on 32 vCPUs (Intel Xeon).", "PBEsol transmission in our DFT code, 2 runs (131 to 261 atoms): 2,687 to 17,683 s each on 32 vCPUs (AMD EPYC, Intel Xeon).", "LAK transmission in our DFT code, in which at least one calculation stopped for want of memory (261 atoms): 786 s on 32 vCPUs (Intel Xeon).", "LAK transmission in our DFT code (261 atoms): 725 s on one H100.", "PBEsol+SOC transmission in our DFT code, 2 runs (131 to 261 atoms): 866 to 3,217 s each on one H100.", "r²SCAN transmission in our DFT code, 2 runs (65 to 66 atoms): 1,376 to 5,478 s each on 16 vCPUs (AMD EPYC 9755, Intel Xeon).", "PBEsol transmission in our DFT code, 2 runs (65 to 66 atoms): 1,650 to 2,259 s each on 16 vCPUs (Intel Xeon, Intel Xeon Platinum 8375C).", "LAK transmission in our DFT code, 2 runs (65 to 66 atoms): 1,967 to 3,293 s each on 16 vCPUs (Intel Xeon).", "PBEsol+SOC transmission in our DFT code, 2 runs (65 to 66 atoms): 3,967 to 4,596 s each on 32 vCPUs (AMD EPYC, Intel Xeon).", "r²SCAN relaxation of a bicrystal and its third vector, in our DFT code, 4 runs (34 to 69 atoms): 67 to 320 s each on 16 vCPUs (Intel Xeon, Intel Xeon 6975P-C).", "LAK transmission in our DFT code (131 atoms): 2,503 s on 32 vCPUs (AMD EPYC)."]}